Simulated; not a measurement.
{"formula": "Zr5BBi3", "space_group": "P6_3/mcm", "property": "electric field gradients and quadrupole couplings", "method": {"name": "r²SCAN", "program": "dft", "known_error": "In our tests on 74 crystals, 83 quadrupole couplings of various elements lay typically 10% from the measured ones, and within 25% four times in five, though small ones can be far off."}, "notes": ["The gradients are for atoms at rest. Vzz is the tensor's principal value of largest size. A coupling is the size of eQVzz/h, for the isotope's tabulated quadrupole moment Q (Stone, IAEA, INDC(NDS)-0833, 2021, and for Bi arXiv:2503.19488). A site's number counts its element's sites in the structure's order. The gradients are calculated with harder PAW data than usual, which can change the gradients at elements other than Bi by about a tenth.", "Spin–orbit coupling is left out, which can move the gradients at and beside Bi. In our tests it moved some heavy elements' by next to nothing, and Bi's in Bi₂Se₃ by over half."], "caution": "Some of these results are doubtful; see the notes after them.", "values": {"sites": {"Zr1": {"Vzz_1e21_V_per_m2": -3.01, "asymmetry": 0.0, "isotope": "91Zr", "quadrupole_coupling_size_MHz": 12.8, "highest_NQR_line_MHz": 3.85}, "Zr2": {"Vzz_1e21_V_per_m2": 3.41, "asymmetry": 0.89, "isotope": "91Zr", "quadrupole_coupling_size_MHz": 14.5, "highest_NQR_line_MHz": 3.91}, "B": {"Vzz_1e21_V_per_m2": 0.51, "asymmetry": 0.0, "isotope": "11B", "quadrupole_coupling_size_MHz": 0.504, "highest_NQR_line_MHz": 0.252}, "Bi": {"Vzz_1e21_V_per_m2": -31.0, "asymmetry": 0.64, "Vzz_axis": "at right angles to c", "isotope": "209Bi", "quadrupole_coupling_size_MHz": 316, "highest_NQR_line_MHz": 50.9}}}, "structure": {"cell": {"a": 8.677, "c": 5.877}, "sites": [["Zr", "4d", "1/3", "2/3", 0], ["Zr", "6g", 0.2267, 0, 0.25], ["B", "2b", 0, 0, 0], ["Bi", "6g", 0.6013, 0, 0.25]], "relaxed_in": "r²SCAN", "starting_structure": "a calculated one from the Alexandria database"}, "ground_state": {"method": "r²SCAN", "program": "dft", "energy_above_hull_meV_per_atom": 0, "magnetic_order": "none"}, "notes_on_the_results": {"notes": ["By Löwdin's projections, Bi's p orbital along the axis of Vzz holds 1.27 electrons, and the two across it 1.17 each on average. These counts move charge from anions to cations, so they compare only between sites with like neighbours, and to about 0.03 electron. In our tests an imbalance of under 0.2 electron followed the gradient poorly.", "At Zr1, Zr2 and B, a coarser mesh of k-points may change the gradient by up to a quarter, or by 0.04 × 10²¹ V/m² where it is small.", "Where the asymmetry is near 1, Vzz's sign and axis say little."]}, "run_times": {"this_property": ["r²SCAN single point with electric field gradients, 2 runs (18 atoms, 800 eV cutoff): 28 s (324 k-points) and 38 s (704 k-points) on 16 vCPUs (AMD EPYC).", "r²SCAN single point (18 atoms, 324 k-points): 17 s on 16 vCPUs (AMD EPYC).", "Together these used 22 vCPU-minutes."]}}